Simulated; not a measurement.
{"formula": "Ba6RhAs2Cl3", "space_group": "C2/m", "property": "relaxed structure and formation energy", "method": {"name": "r²SCAN+rVV10", "program": "dft"}, "notes": ["A learned potential took the relaxation's first steps, and DFT finished it. No distortion of lower symmetry was looked for, except any that an order of spins or orbitals brings, so the crystal may be unstable against one.", "The hull is built from a list of measured and predicted phases of these elements, in the same method. Most of those were relaxed by a learned potential and then loosely by DFT, which in a few left the potential's cell as it was.", "In our tests the cohesive energies of 22 transition metals missed by 0.4 eV per atom on average, and a compound carries its elements' errors in proportion.", "A label such as Ba1 counts that element's sites, in the structure's order.", "The formation energy is relative to bcc Ba, fcc Rh, grey As and Cl₂ molecules.", "Our list of phases has no other structure of this formula, so none was compared.", "In our tests on compounds of Rh, Ir, Pd, Pt or Au with oxygen or a halogen, the gap in r²SCAN+rVV10 was typically 30 to 50% narrower than HSE06's, which may itself be too wide."], "values": {"formation_energy_eV_per_atom": -1.782, "energy_above_hull_meV_per_atom": 0, "cohesive_energy_eV_per_atom": 4.22, "band_gap_eV": 1.74, "gap_is_direct": true, "least_direct_gap_eV": 1.74, "density_g_per_cm3": 4.72, "volume_Å3_per_atom": 34.69, "magnetic_order": "none", "dimensions_of_bonding": 3, "is_polar": false, "nearest_neighbours_Å": {"Ba–Rh": 3.06, "Ba–As": 3.2, "Ba–Cl": 3.33}, "neighbours": {"Ba1": "1 Rh at 3.06 Å, 2 As at 3.20 Å and 3 Cl (2 at 3.34 and 1 at 3.47 Å)", "Ba2": "1 Rh at 3.07 Å, 2 As at 3.21 Å and 3 Cl (2 at 3.33 and 1 at 3.44 Å)", "Rh": "6 Ba (2 at 3.06 and 4 at 3.07 Å) [octahedron]", "As": "6 Ba (2 at 3.20 and 4 at 3.21 Å)", "Cl1": "6 Ba (4 at 3.33 and 2 at 3.47 Å)", "Cl2": "6 Ba (2 at 3.33, 2 at 3.34 and 2 at 3.44 Å)"}, "lowest_mixture_of_other_formulas": [{"formula": "Ba2AsCl", "space_group": "R-3m", "share_of_atoms": 0.667, "formation_energy_eV_per_atom": -2.033, "structure_is_by_analogy": true}, {"formula": "Ba3RhCl2", "space_group": "Immm", "share_of_atoms": 0.25, "formation_energy_eV_per_atom": -1.608, "structure_is_by_analogy": true}, {"formula": "Ba2Rh3", "space_group": "Cmce", "share_of_atoms": 0.059, "formation_energy_eV_per_atom": -0.186, "structure_is_from": "OQMD"}, {"formula": "Ba3Rh", "space_group": "C2/m", "share_of_atoms": 0.024, "formation_energy_eV_per_atom": -0.191, "structure_is_by_analogy": true}], "energy_above_that_mixture_meV_per_atom": -9}, "structure": {"cell": {"a": 8.011, "b": 13.876, "c": 7.953, "beta": 109.65}, "sites": [["Ba", "4i", 0.2448, 0, 0.7763], ["Ba", "8j", 0.2356, 0.1602, 0.2261], ["Rh", "2a", 0, 0, 0], ["As", "4g", 0, 0.3333, 0], ["Cl", "2d", 0, 0.5, 0.5], ["Cl", "4h", 0, 0.1675, 0.5]], "relaxed_in": "r²SCAN+rVV10", "before_relaxation": {"source": "a calculated one from the Alexandria database", "space_group": "C2/m", "cell": {"a": 8.102, "b": 14.035, "c": 8.198, "beta": 109.25}, "sites": [["Ba", "4i", 0.2478, 0, 0.7792], ["Ba", "8j", 0.2352, 0.1609, 0.2227], ["Rh", "2a", 0, 0, 0], ["As", "4g", 0, 0.3331, 0], ["Cl", "2d", 0, 0.5, 0.5], ["Cl", "4h", 0, 0.1658, 0.5]]}}, "notes_on_the_results": {"notes": ["Through its 2 As and 3 Cl, each Ba shares edges with 8 Ba, and corners with 9 Ba (Ba–As/Cl–Ba 83 to 180°). That count leaves out Rh.", "No moments survive from a start with parallel spins.", "The band gap is direct, at the zone-boundary point k = (0.5, 0.5, 0). The valence bands are as high at a point near k = (0.59, 0, −0.46), to within 0.01 eV. Here k is in the reciprocal axes of the conventional cell."], "on_the_method": {"known_error": "On compounds with a large volume per atom in our tests, it missed measured formation enthalpies by 0.06 eV per atom and volumes by 1.7% on average. Its competing phases and elements may have used any of our builds. Put on one zero, their energies agreed within 0.13 meV per atom in nine of ten, but about one magnetic run in fifty ended in another state."}}, "run_times": {"relaxation_and_ground_state": ["The learned potential PET-MAD, first guess at the structure, which DFT may not use (12 atoms): 17 s on 4 vCPUs (Intel Xeon).", "r²SCAN+rVV10 single point (12 atoms, 3×3×3 k-mesh, spin-polarised): 14 s on 4 vCPUs (AMD EPYC).", "r²SCAN+rVV10 single point (12 atoms, 96 k-points): 26 s on 16 vCPUs (Intel Xeon).", "r²SCAN+rVV10 relaxation (12 atoms, 3×3×3 k-mesh, 6 steps): 7 s on 16 vCPUs (AMD EPYC).", "r²SCAN+rVV10 single point with band energies, 2 runs (12 atoms, 3×3×3 k-mesh): 9 s (bands at 81 k-points) and 11 s (bands at 72 k-points) on 16 vCPUs (AMD EPYC).", "r²SCAN+rVV10 single point with band energies (12 atoms, 3×3×3 k-mesh, bands at 15 k-points): 24 s on 4 vCPUs (Intel Xeon).", "Together these used 18 vCPU-minutes."]}}